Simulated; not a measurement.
{"formula": "CsSnI3", "space_group": "Pnma", "property": "relaxed structure and ground state", "method": {"name": "MS2", "program": "VASP 6.6.1", "in_general": "The crystal is relaxed with density functional theory in VASP, a plane-wave PAW code, using MS2, a meta-GGA functional, with spin. DFT starts from a learned potential's guess (PET-MAD or PET-OMat) where that lies near the starting structure, and from the starting structure too where the guess goes far. A few collinear magnetic orders are tried wherever a moment survives, and the relaxation keeps the starting symmetry unless such an order lowers it. All this is at 0 K, for perfectly ordered crystals, without zero-point energy, spin–orbit coupling, a Hubbard U or long-range dispersion forces. VASP gives the energies, forces and stresses, and our own optimiser moves the atoms and the cell, with the stress corrected for the finite cutoff. In our tests, runs on one structure settled in states up to 0.17 eV per atom apart, and volumes were up to 8% too small.", "caveats": ["Spin–orbit coupling, which is left out, may narrow this gap. In our tests on 207 iodides, pooled over methods from PBE and r²SCAN to hybrids and G₀W₀, it took 0.2 eV off the gap in the median, and up to 0.5.", "Two forms have this group. This is the black perovskite, and the yellow form is calculated apart."]}, "values": {"volume_Å3_per_atom": 46.81, "density_g_per_cm3": 4.49, "formation_energy_eV_per_atom": -0.968, "band_gap_eV": 0.56, "least_direct_gap_eV": 0.56, "magnetic_order": "none"}, "structure": {"cell": {"a": 8.808, "b": 12.371, "c": 8.592}, "sites": [["Cs", "4c", 0.0517, 0.25, 0.516], ["Sn", "4a", 0, 0, 0], ["I", "4c", -0.0018, 0.25, 0.0506], ["I", "8d", 0.2117, 0.5266, 0.2898]], "relaxed_in": "MS2", "starting_structure": "a calculated one from the Materials Project", "before_relaxation": {"space_group": "Pnma", "cell": {"a": 8.678, "b": 12.624, "c": 8.73}, "sites": [["Cs", "4c", 0.005, 0.25, 0.4906], ["Sn", "4a", 0, 0, 0], ["I", "4c", 0.0004, 0.25, 0.0198], ["I", "8d", 0.2024, 0.5083, 0.2972]]}}, "notes_on_the_results": {"notes": ["Relaxed CsSnI₃: space group Pnma, 20 atoms in the primitive cell, 46.81 Å³ per atom, 4.49 g/cm³", "Neighbours: Cs has 9 I at 3.97 to 4.62 Å [1 more I at 4.91 Å]. Sn has 6 I (2 at 3.12 and 4 at 3.13 Å) [SnI₆ octahedron]. I1 has 2 Sn at 3.12 Å (164° apart) and 3 Cs (1 at 3.97, 1 at 4.03 and 1 at 4.62 Å). I2 has 2 Sn at 3.13 Å (159° apart) and 3 Cs (1 at 3.98, 1 at 4.18 and 1 at 4.19 Å).", "DFT ends in this structure both from the starting structure and from a learned potential's guess.", "Formation energy: −0.968 eV per atom, from bcc Cs (space group Im-3m), white Sn (space group I4_1/amd; MS2 puts this form 43 meV per atom lower than grey Sn) and solid I₂ (space group Cmce).", "Magnetism: no moments survive from a start with parallel spins.", "Band gap (MS2): 0.56 eV, direct, at Γ. Spin–orbit coupling, which is left out, may narrow this gap. In our tests on 207 iodides, pooled over methods from PBE and r²SCAN to hybrids and G₀W₀, it took 0.2 eV off the gap in the median, and up to 0.5."]}, "run_times": {"this_calculation": ["VASP, MS2 single point, 2 runs (20 atoms, 8 k-points, spin-polarised, light settings): 15 to 24 min each on 4 vCPUs.", "The learned potential PET-OMat, finite-difference Hessian to precondition DFT's relaxation, 3 runs (20 atoms): 9 to 13 s each on 4 vCPUs, summing to 31 s.", "VASP, MS2 relaxation, 3 runs (20 atoms): from 13 min (24 k-points, 3 steps) to 26 min (18 k-points, 4 steps) on 16 vCPUs (AMD EPYC), summing to 64 min.", "VASP, MS2 single point with band energies (20 atoms, 24 k-points, bands at 66 k-points): 36 min on 16 vCPUs (Intel Xeon).", "Together these used 29 vCPU-hours."]}}